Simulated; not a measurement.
{"series": "Guests put into the same voids of amorphous W₅₀Si₂₀N₃₀, in which only the guest changes", "guest": "Re", "host": "amorphous W₅₀Si₂₀N₃₀", "what": "One extra Re atom, put in turn into each cell's roomiest void and the roomiest that lies 4.5 Å or more from that, and the lowest way that was found out of the place in which it comes to rest. That can be the site of a host atom, which it has pushed away. These are single hops, often uphill or with neighbours moving too, and not a path across the film.", "method": "Plane-wave PAW DFT in our DFT code, in neutral cells at the host's own lattice, with a Gaussian smearing of 0.1 eV and no vibrational terms. r²SCAN relaxed the atoms to about 0.025 eV/Å, and ran climbing-image elastic bands to 0.06, at the one k-point (¼, ¼, ¼) and without the program's default test that a top has only one unstable direction. Its energies are single points with a search for lower electronic states, on a shifted 2×2×2 mesh, with a smooth cutoff centred on 510 eV, and are extrapolated to no smearing. PBEsol and RPBE have the same structures, scaled to the host's volume in that functional, with no relaxation or search of their own, so a very low barrier can come out negative. They start from r²SCAN's state, or for a foreign guest from V to Ni afresh, with a moment on it.", "search": "The learned potential PET-MAD-S 1.6 let the guest fall, up to six times, to any lower state that it found within 2 Å or behind a barrier under 0.3 eV. It then pulled it in up to 16 directions until it rested in a well 2 Å or more away, and relaxed up to six of those paths. r²SCAN ran up to four of the lowest. From r²SCAN's start, another learned potential then made bands to up to 32 points around the guest, and r²SCAN ran up to three of the lowest. Where r²SCAN met a lower start, both searches proposed again from there, for up to six rounds in all. r²SCAN's lowest band from the last start that moves the guest 1.8 Å or more is given, with any that ends in a well preferred. In 1 of the voids a like guest's result pointed to a much lower path or site, so its path, or its whole structure with this guest in its place, was tried too, with more rounds from any lower start. ", "definitions": "The solution energy is the cell's with the guest, less the host's and that of an atom of the guest's element. Where the host relaxed to a lower state once the guest was taken out, that state is the reference (host_settled_by_eV). The barrier is the path's top over its start, and the top over the element is the sum of those two. Any settling of the glass along the path counts in its top and end. Where the guest's resting place includes the chief moves of a still lower state, which the same cell reached once a guest was taken out in another run, that one is the reference (host_settled_in_another_run_by_eV). An element's reference is its crystal, relaxed in each functional: hexagonal close-packed Re. A rate is (kT/h) exp(−barrier/kT), with that prefactor assumed, for a guest that is already at the start. It ignores the hop back, and so is no rate of diffusion. Neighbours lie within 0.45 Å of the sum of the two covalent radii. Charges and volumes are Bader's, and are null where the program warned of unstable basins at or beside the guest, and for Be, whose charges proved erratic. Moments are Hirshfeld's, and in a host that is otherwise no magnet a small one on the cell alone may be an artefact. atoms_near lists those within 3.6 Å of the guest, by their x, y and z from it in Å. band is at the one k-point, and gives each image's distance of the guest from its start in Å, and its energy in eV. Of the other bands, an unfinished one was usually stopped as too high, so its top is no saddle, and one to no well ends under 0.05 eV below its top. band's_warnings are the program's own codes. estimated_change_at_a_relaxed_volume_eV comes from the pressures and the bulk modulus, and isn't included in any value.", "lab_check": "This missed its check. It rests on three loose measurements of Cu's activation energy, with a mark of 25% on average. The last probably includes the energy of solution, and our mean top over the element is 58% under it. We found no value that we could use for amorphous Ta–N, Ta–Si–N, Ti–Si–N, W–N or a carbide. In 32 scored cases in metallic glasses the same barrier was on average 53% off, and too low in all. So these single hops' barriers and rates shouldn't be taken for those of long-range diffusion. No solution energy was checked.", "known_errors": "Sites differ, so in nitrides and carbides a case's mean solution energy has a standard error of about 0.24 eV (34% of its typical size), and its mean barrier one of 0.23 eV (18%). In other hosts those are 0.16 eV (26%) and 0.18 eV (16%). A missed path leaves a barrier too high, and a missed site leaves a solution energy too high and usually its barrier too low. A settling of the glass that no run exposed counts as binding, and leaves a solution energy too low. The later rounds of the search lowered the first round's top by over 0.1 eV in 161 of 791 voids. In 5% of hops the motion across the top is chiefly the host's, so the barrier of the guest's own step may differ. In 15 cases, a search twice as hard from another seed moved 90 solution energies by a mean of 0.24 eV (31% of their mean size): 22 down and 14 up by over 0.1 eV, and at worst by 2.0. It moved 88 barriers by a mean of 0.29 eV (22% of their mean size): 22 down and 24 up by over 0.1 eV, and at worst by 2.5. It moved those 15 cases' mean barriers by a mean of 0.16 eV (12% of their mean size). Going from the one k-point to the mesh moved 1309 barriers of voids and vacancies by a mean of 0.05 eV (5% of their mean size), and a 3×3×3 mesh then moved 16 voids' barriers by a mean of 0.02 eV (1% of their mean size). VASP's r²SCAN, on the same structures, differed from 23 barriers by a mean of 0.005 eV (0.5% of their mean size). The test of a top's order left 13 voids' barriers unchanged, 12 of them in metallic glasses. Three more, in trial cells of nitrides, gave no comparison, as the repeat found a lower start. No larger cell was tried.", "note": "These cells have only 0.4 to 0.9 N beside each Si, against 2.2 to 3.2 in our W–Si–N glasses with more N. So fast a quench may leave too few Si–N bonds, and the effect on these values is untested.", "the_host": {"cells": "3 periodic cells with no surface, chosen from four or five for a low energy and no strong Bragg peak, though so small a cell can be partly ordered or demixed. Learned potentials quenched them from the melt (NEP89, under 1 GPa, at about 8 and 30 K/ps; PET-MAD-S 1.6 at about 200 K/ps), with springs to keep hot anions from pairing. The learned PET-MAD-S 1.6 annealed each briefly and kept whichever of 340 or more local disturbances, swaps of unlike atoms among them, lowered it, and r²SCAN relaxed it to about zero stress. Such a glass can still settle further, and a deposited film can be more porous, less pure or crystalline.", "atoms_in_a_cell": {"N": 33, "Si": 22, "W": 55}, "in_r²SCAN_without_spin": {"density_g_cm3": 13.04, "one_cell's_rough_bulk_modulus_GPa": 250, "states_at_the_Fermi_level_per_eV_and_atom": 0.35, "mean_Bader_charges_e": {"N": -1.6, "Si": 0.22, "W": 0.87}}}, "over_the_voids": {"solution_energy_eV": {"count": 6, "mean": {"PBEsol": 0.54, "RPBE": 0.82}, "r²SCAN's_range": [-0.18], "r²SCAN's_standard_error": 0.25, "methods'_agreement_beyond_0.05_eV": {"on_each_member's_sign": {"agree": 6, "disagree": 0}, "on_each_pair's_order": {"agree": 9, "disagree": 3, "too_close_to_tell": 3}}}, "barrier_eV": {"count": 6, "mean": {"PBEsol": 1.72, "RPBE": 1.63}, "r²SCAN's_range": [2.21], "r²SCAN's_standard_error": 0.12, "methods'_agreement_beyond_0.05_eV": {"on_each_member's_sign": {"agree": 6, "disagree": 0}, "on_each_pair's_order": {"agree": 9, "disagree": 3, "too_close_to_tell": 3}}}, "top_over_the_element_eV": {"count": 6, "mean": {"r²SCAN": 2.51, "PBEsol": 2.26, "RPBE": 2.46}, "r²SCAN's_range": [1.65], "methods'_agreement_beyond_0.05_eV": {"on_each_member's_sign": {"agree": 6, "disagree": 0}, "on_each_pair's_order": {"agree": 12, "disagree": 1, "too_close_to_tell": 2}}}}, "voids": [{"cell": 1, "solution_energy_eV": {"r²SCAN": 0.71, "PBEsol": 0.74, "RPBE": 0.7}, "barrier_eV": {"PBEsol": 1.78, "RPBE": 2.01}, "top_over_the_element_eV": {"PBEsol": 2.52, "RPBE": 2.71}, "end_over_start_eV": {"PBEsol": 1.71, "RPBE": 1.86}, "log10_of_the_hop's_rate_per_s": {"100 °C": {"r²SCAN": -15.0, "PBEsol": -11.1, "RPBE": -14.2, "spread": 3.9}, "400 °C": {"r²SCAN": -2.3, "PBEsol": -0.1, "RPBE": -1.9, "spread": 2.2}}, "host_settled_in_another_run_by_eV": {"r²SCAN": 0.17}, "in_r²SCAN": {"start's_distance_from_the_void_Å": 1.4, "at_the_start": {"neighbours": {"N": {"count": 1, "shortest_Å": 2.17, "mean_Å": 2.17}, "Si": {"count": 3, "shortest_Å": 2.5, "mean_Å": 2.55}, "W": {"count": 10, "shortest_Å": 2.71, "mean_Å": 3.09}}, "charge_e": -0.09, "volume_Å³": 17.3, "moment_μB": 0.0, "atoms_near": "N 0.21 -1.89 1.03; Si -2.42 -0.47 -0.38; Si -0.06 0.66 2.42; Si 1.06 -0.58 -2.34; W 2.65 -0.24 -0.48; W 1.77 1.90 1.10; W 1.78 -0.98 2.10; W -2.19 2.06 0.03; W 0.07 2.90 -0.91; W -0.81 1.16 -2.70; W -1.53 -1.41 -2.43; W -2.50 0.30 2.08; W -0.97 -1.76 2.67; W -1.16 -3.31 0.24; N 2.90 -2.06 0.22"}, "host_atoms_displaced_over_1_Å_at_the_start": {"N": 1, "Si": 2, "W": 1}, "rise_in_the_cell's_pressure_on_insertion_GPa": 3.03, "estimated_change_at_a_relaxed_volume_eV": {"solution_energy": -0.16, "barrier": 0.08}, "at_the_top": {"neighbours": {"N": {"count": 2, "shortest_Å": 2.13, "mean_Å": 2.17}, "Si": {"count": 3, "shortest_Å": 2.42, "mean_Å": 2.76}, "W": {"count": 8, "shortest_Å": 2.52, "mean_Å": 3.01}}, "charge_e": 0.21, "volume_Å³": 16.1, "moment_μB": 0.0}, "moving_most_across_the_top": "N, 2.1 Å from the guest", "at_the_end": {"neighbours": {"N": {"count": 2, "shortest_Å": 1.98, "mean_Å": 2.09}, "Si": {"count": 2, "shortest_Å": 2.41, "mean_Å": 2.57}, "W": {"count": 7, "shortest_Å": 2.5, "mean_Å": 2.91}}, "charge_e": 0.28, "volume_Å³": 15.8, "moment_μB": 0.0}, "jump_Å": 2.15, "neighbours_left_behind": 8, "other_atoms_that_moved_over_1_Å": ["Si 1.4", "W 1.1"], "band": [[0.0, 0.0], [0.1, 0.11], [0.3, 0.44], [0.5, 1.01], [1.0, 2.05], [1.4, 1.55], [1.5, 0.66], [1.5, 0.66], [1.6, 1.57], [2.0], [2.1, 1.95]], "other_bands'_tops_eV": ["2.44", "3.65", "3.65 (unfinished)"], "moved_with_spin": false, "rise_in_the_cell's_pressure_from_start_to_top_GPa": -0.9}}, {"cell": 1, "solution_energy_eV": {"r²SCAN": 0.58, "PBEsol": 0.54, "RPBE": 0.84}, "barrier_eV": {"PBEsol": 1.28, "RPBE": 1.3}, "top_over_the_element_eV": {"r²SCAN": 2.1, "PBEsol": 1.82, "RPBE": 2.14}, "end_over_start_eV": {"PBEsol": 0.45, "RPBE": 0.3}, "log10_of_the_hop's_rate_per_s": {"100 °C": {"r²SCAN": -7.7, "PBEsol": -4.4, "RPBE": -4.7, "spread": 3.3}, "400 °C": {"r²SCAN": 1.8, "PBEsol": 3.5, "RPBE": 3.4, "spread": 1.7}}, "host_settled_in_another_run_by_eV": {"r²SCAN": 1.07}, "in_r²SCAN": {"start's_distance_from_the_void_Å": 0.8, "at_the_start": {"neighbours": {"N": {"count": 3, "shortest_Å": 1.98, "mean_Å": 2.05}, "Si": {"count": 2, "shortest_Å": 2.52, "mean_Å": 2.56}, "W": {"count": 7, "shortest_Å": 2.65, "mean_Å": 2.93}}, "charge_e": 0.6, "volume_Å³": 14.6, "moment_μB": 0.0}, "host_atoms_displaced_over_1_Å_at_the_start": {"N": 1, "W": 2}, "rise_in_the_cell's_pressure_on_insertion_GPa": 1.23, "estimated_change_at_a_relaxed_volume_eV": {"solution_energy": -0.02, "barrier": -0.01}, "at_the_top": {"neighbours": {"N": {"count": 4, "shortest_Å": 2.18, "mean_Å": 2.3}, "Si": {"count": 3, "shortest_Å": 2.48, "mean_Å": 2.5}, "W": {"count": 5, "shortest_Å": 2.5, "mean_Å": 2.96}}, "charge_e": 0.33, "volume_Å³": 15.2, "moment_μB": 0.0}, "moving_most_across_the_top": "the guest", "at_the_end": {"neighbours": {"N": {"count": 2, "shortest_Å": 1.96, "mean_Å": 2.08}, "Si": {"count": 4, "shortest_Å": 2.43, "mean_Å": 2.6}, "W": {"count": 4, "shortest_Å": 2.68, "mean_Å": 2.77}}, "charge_e": 0.17, "volume_Å³": 16.6, "moment_μB": 0.0}, "jump_Å": 2.31, "neighbours_left_behind": 7, "other_atoms_that_moved_over_1_Å": ["W 1.2", "W 1.1", "Si 1.1"], "band": [[0.0, 0.0], [0.1, 0.21], [0.1, 0.76], [0.6, 0.52], [0.8, 0.66], [1.5, 1.61], [1.9, 1.2], [1.9, 1.24], [2.1, 1.34], [2.2, 1.03], [2.3, 0.61]], "other_bands'_tops_eV": ["1.61", "1.61", "2.22 (unfinished)", "2.53 (unfinished)", "2.53 (unfinished)", "3.03 (unfinished)"], "moved_with_spin": false, "rise_in_the_cell's_pressure_from_start_to_top_GPa": 0.2}}, {"cell": 2, "solution_energy_eV": {"r²SCAN": -0.18, "PBEsol": -0.38, "RPBE": -0.08}, "barrier_eV": {"r²SCAN": 1.84, "PBEsol": 1.76, "RPBE": 1.6}, "top_over_the_element_eV": {"r²SCAN": 1.65, "PBEsol": 1.38}, "end_over_start_eV": {"r²SCAN": 0.49, "PBEsol": 0.52, "RPBE": 0.53}, "log10_of_the_hop's_rate_per_s": {"100 °C": {"r²SCAN": -11.9, "PBEsol": -10.9, "RPBE": -8.7, "spread": 3.2}, "400 °C": {"r²SCAN": -0.6, "PBEsol": 0.0, "RPBE": 1.2, "spread": 1.8}}, "in_r²SCAN": {"start's_distance_from_the_void_Å": 2.7, "at_the_start": {"neighbours": {"N": {"count": 2, "shortest_Å": 2.08, "mean_Å": 2.09}, "Si": {"count": 3, "shortest_Å": 2.39, "mean_Å": 2.51}, "W": {"count": 7, "shortest_Å": 2.72, "mean_Å": 2.84}}, "charge_e": -0.27, "volume_Å³": 16.7, "moment_μB": 0.0, "atoms_near": "N 1.12 1.64 -0.59; N -0.20 -2.00 -0.63; Si -0.67 0.60 2.22; Si -2.08 1.31 0.13; Si 1.91 -0.71 1.73; W -0.28 -2.23 1.53; W 0.54 2.50 1.12; W 2.75 0.42 -0.45; W -2.26 -1.66 -0.32; W 1.87 -2.09 -0.54; W 0.76 1.12 -2.58; W 0.14 -1.39 -2.60; N -1.94 -1.65 -2.41"}, "host_atoms_displaced_over_1_Å_at_the_start": {}, "rise_in_the_cell's_pressure_on_insertion_GPa": 1.08, "estimated_change_at_a_relaxed_volume_eV": {"solution_energy": -0.02, "barrier": -0.02}, "at_the_top": {"neighbours": {"N": {"count": 1, "shortest_Å": 2.13, "mean_Å": 2.13}, "Si": {"count": 3, "shortest_Å": 2.35, "mean_Å": 2.53}, "W": {"count": 7, "shortest_Å": 2.62, "mean_Å": 3.0}}, "charge_e": -0.48, "volume_Å³": 18.7, "moment_μB": 0.0}, "moving_most_across_the_top": "the guest", "at_the_end": {"neighbours": {"N": {"count": 1, "shortest_Å": 2.18, "mean_Å": 2.18}, "Si": {"count": 3, "shortest_Å": 2.42, "mean_Å": 2.61}, "W": {"count": 7, "shortest_Å": 2.64, "mean_Å": 2.86}}, "charge_e": -0.29, "volume_Å³": 17.6, "moment_μB": 0.0}, "jump_Å": 2.24, "neighbours_left_behind": 7, "other_atoms_that_moved_over_1_Å": ["Si 1.0"], "band": [[0.0, 0.0], [0.1, 0.16], [0.4, 1.0], [0.9, 1.7], [1.4, 1.06], [1.7, 0.58], [1.9, 0.39], [2.1, 0.59], [2.2, 0.47]], "band's_warnings": ["neb_end_point"], "other_bands'_tops_eV": ["1.70", "2.21 (unfinished)", "2.22 (unfinished)", "2.52 (unfinished)"], "moved_with_spin": false, "rise_in_the_cell's_pressure_from_start_to_top_GPa": 0.46}}, {"cell": 2, "solution_energy_eV": {"r²SCAN": 0.92, "PBEsol": 0.53, "RPBE": 0.99}, "barrier_eV": {"r²SCAN": 1.63, "PBEsol": 1.95, "RPBE": 1.49}, "top_over_the_element_eV": {"r²SCAN": 2.55, "PBEsol": 2.48, "RPBE": 2.47}, "end_over_start_eV": {"r²SCAN": 0.37, "PBEsol": 0.59, "RPBE": 0.33}, "log10_of_the_hop's_rate_per_s": {"100 °C": {"r²SCAN": -9.2, "PBEsol": -13.4, "RPBE": -7.2, "spread": 6.2}, "400 °C": {"r²SCAN": 0.9, "PBEsol": -1.4, "RPBE": 2.0, "spread": 3.4}}, "host_settled_by_eV": {"r²SCAN": 0.3}, "in_r²SCAN": {"start's_distance_from_the_void_Å": 1.7, "at_the_start": {"neighbours": {"N": {"count": 3, "shortest_Å": 1.97, "mean_Å": 2.07}, "Si": {"count": 1, "shortest_Å": 2.41, "mean_Å": 2.41}, "W": {"count": 7, "shortest_Å": 2.57, "mean_Å": 2.85}}, "charge_e": 0.3, "volume_Å³": 15.7, "moment_μB": 0.0, "atoms_near": "N 0.99 1.58 0.63; N -1.94 -0.62 -0.33; N -0.38 -0.67 2.02; Si 0.85 -1.99 -1.08; W -1.09 -0.63 -2.24; W 1.08 1.90 -1.54; W -2.22 0.32 1.54; W 1.37 -1.73 1.60; W 2.82 0.61 0.33; W 0.47 1.06 2.70; W 2.47 -0.46 -2.29; N -2.76 1.92 0.52; N 0.09 -3.25 1.43"}, "host_atoms_displaced_over_1_Å_at_the_start": {"N": 1, "Si": 1, "W": 1}, "rise_in_the_cell's_pressure_on_insertion_GPa": 1.14, "estimated_change_at_a_relaxed_volume_eV": {"solution_energy": -0.04, "barrier": -0.1}, "at_the_top": {"neighbours": {"N": {"count": 2, "shortest_Å": 1.9, "mean_Å": 1.96}, "Si": {"count": 2, "shortest_Å": 2.6, "mean_Å": 2.67}, "W": {"count": 8, "shortest_Å": 2.4, "mean_Å": 3.05}}, "charge_e": 0.43, "volume_Å³": 15.9, "moment_μB": 0.0}, "moving_most_across_the_top": "the guest", "at_the_end": {"neighbours": {"N": {"count": 4, "shortest_Å": 2.05, "mean_Å": 2.2}, "Si": {"count": 1, "shortest_Å": 2.36, "mean_Å": 2.36}, "W": {"count": 7, "shortest_Å": 2.52, "mean_Å": 2.82}}, "charge_e": 0.26, "volume_Å³": 14.7, "moment_μB": 0.0}, "jump_Å": 2.35, "neighbours_left_behind": 6, "other_atoms_that_moved_over_1_Å": [], "band": [[0.0, 0.0], [0.1, 0.04], [0.6, 1.03], [1.2, 1.62], [1.8, 1.05], [2.2, 0.71], [2.4, 0.38]], "other_bands'_tops_eV": ["1.66", "1.69", "1.74", "2.05 (to no well)", "2.10 (unfinished)", "2.87 (unfinished)"], "moved_with_spin": false, "rise_in_the_cell's_pressure_from_start_to_top_GPa": 1.3}}, {"cell": 3, "doubts": ["Some of these results are doubtful; see the notes after them."], "barrier_eV": {"PBEsol": 1.58, "RPBE": 1.42}, "end_over_start_eV": {"PBEsol": 0.37, "RPBE": 0.32}, "log10_of_the_hop's_rate_per_s": {"100 °C": {"r²SCAN": -6.7, "PBEsol": -8.5, "RPBE": -6.4, "spread": 2.1}, "400 °C": {"r²SCAN": 2.3, "PBEsol": 1.3, "RPBE": 2.5, "spread": 1.2}}, "in_r²SCAN": {"start's_distance_from_the_void_Å": 0.2, "at_the_start": {"neighbours": {"N": {"count": 2, "shortest_Å": 2.02, "mean_Å": 2.15}, "Si": {"count": 3, "shortest_Å": 2.37, "mean_Å": 2.54}, "W": {"count": 7, "shortest_Å": 2.53, "mean_Å": 2.92}}, "charge_e": -0.04, "volume_Å³": 16.3, "moment_μB": 0.0}, "host_atoms_displaced_over_1_Å_at_the_start": {"N": 1}, "rise_in_the_cell's_pressure_on_insertion_GPa": 0.36, "estimated_change_at_a_relaxed_volume_eV": {"solution_energy": -0.01, "barrier": -0.03}, "at_the_top": {"neighbours": {"N": {"count": 2, "shortest_Å": 2.03, "mean_Å": 2.04}, "Si": {"count": 2, "shortest_Å": 2.3, "mean_Å": 2.51}, "W": {"count": 6, "shortest_Å": 2.52, "mean_Å": 3.09}}, "charge_e": 0.09, "volume_Å³": 17.5, "moment_μB": 0.0}, "moving_most_across_the_top": "the guest", "at_the_end": {"neighbours": {"N": {"count": 3, "shortest_Å": 1.95, "mean_Å": 1.96}, "Si": {"count": 2, "shortest_Å": 2.45, "mean_Å": 2.52}, "W": {"count": 5, "shortest_Å": 2.81, "mean_Å": 3.04}}, "charge_e": 0.9, "volume_Å³": 15.0, "moment_μB": 0.0}, "neighbours_left_behind": 8, "other_atoms_that_moved_over_1_Å": ["W 3.5", "Si 1.7"], "band": [[0.0, 0.0], [0.0, 0.51], [0.3, 1.08], [1.0, 1.55], [1.5, 1.39], [2.0, 1.31], [2.2, 0.93], [2.2, 0.83], [2.3, 0.79], [2.4, 0.25], [2.3, 0.14]], "band's_warnings": ["neb_end_point"], "other_bands'_tops_eV": ["1.97", "3.10", "3.21", "1.38 (unfinished)", "2.63 (unfinished)", "3.72 (unfinished)"], "moved_with_spin": false, "rise_in_the_cell's_pressure_from_start_to_top_GPa": 0.93}, "notes_on_the_results": {"doubts": ["Another band, which didn't settle, lay lower."]}}, {"cell": 3, "took_the_site_of_a_host_atom": "W", "solution_energy_eV": {"r²SCAN": 0.64, "PBEsol": 0.49, "RPBE": 0.75}, "barrier_eV": {"r²SCAN": 2.21, "PBEsol": 1.97, "RPBE": 1.98}, "top_over_the_element_eV": {"r²SCAN": 2.85, "PBEsol": 2.46, "RPBE": 2.73}, "end_over_start_eV": {"r²SCAN": 1.55, "PBEsol": 1.31, "RPBE": 1.37}, "log10_of_the_hop's_rate_per_s": {"100 °C": {"r²SCAN": -17.0, "PBEsol": -13.7, "RPBE": -13.9, "spread": 3.3}, "400 °C": {"r²SCAN": -3.4, "PBEsol": -1.6, "RPBE": -1.7, "spread": 1.8}}, "in_r²SCAN": {"start's_distance_from_the_void_Å": 2.8, "at_the_start": {"neighbours": {"N": {"count": 1, "shortest_Å": 2.08, "mean_Å": 2.08}, "Si": {"count": 3, "shortest_Å": 2.54, "mean_Å": 2.73}, "W": {"count": 9, "shortest_Å": 2.51, "mean_Å": 2.92}}, "charge_e": -0.28, "volume_Å³": 16.9, "moment_μB": 0.0, "atoms_near": "N -1.43 -0.52 1.42; W 2.28 -0.11 1.05; Si -0.05 2.44 -0.70; W -0.27 -1.78 -2.04; Si 0.73 1.95 1.81; W 0.54 0.86 -2.57; W -1.84 1.51 1.49; W -2.52 -1.30 -0.13; Si 0.80 -2.42 1.38; W -0.02 -0.40 2.87; W 2.25 -1.15 -1.68; W -2.01 0.33 -2.52; Si -3.10 1.27 -0.56; W 2.73 1.82 -1.12"}, "host_atoms_displaced_over_1_Å_at_the_start": {"W": 2}, "rise_in_the_cell's_pressure_on_insertion_GPa": 1.97, "estimated_change_at_a_relaxed_volume_eV": {"solution_energy": -0.08, "barrier": 0.04}, "at_the_top": {"neighbours": {"N": {"count": 2, "shortest_Å": 2.15, "mean_Å": 2.21}, "Si": {"count": 1, "shortest_Å": 2.24, "mean_Å": 2.24}, "W": {"count": 10, "shortest_Å": 2.57, "mean_Å": 2.9}}, "charge_e": -0.49, "volume_Å³": 16.3, "moment_μB": 0.0}, "moving_most_across_the_top": "the guest", "at_the_end": {"neighbours": {"N": {"count": 2, "shortest_Å": 2.06, "mean_Å": 2.07}, "Si": {"count": 2, "shortest_Å": 2.4, "mean_Å": 2.61}, "W": {"count": 8, "shortest_Å": 2.54, "mean_Å": 2.79}}, "charge_e": -0.09, "volume_Å³": 15.1, "moment_μB": 0.0}, "jump_Å": 2.81, "neighbours_left_behind": 8, "other_atoms_that_moved_over_1_Å": ["W 2.7", "N 1.6", "W 1.2"], "band": [[0.0, 0.0], [0.3, 0.48], [0.6, 0.84], [1.3, 0.8], [1.5, 1.2], [1.8, 1.63], [2.3, 2.3], [2.8, 2.04], [3.0, 0.96], [2.9, 1.7], [2.8, 1.66]], "band's_warnings": ["neb_end_point"], "other_bands'_tops_eV": ["2.80 (unfinished)", "3.02 (unfinished)", "5.83 (unfinished)"], "moved_with_spin": false, "rise_in_the_cell's_pressure_from_start_to_top_GPa": -0.53}}], "run_times": ["a search for paths on the learned potential PET-MAD-S 1.6 (111 atoms): 6,947 s on 16 vCPUs (Intel Xeon).", "r²SCAN relaxations and elastic bands in our DFT code, for a guest in a void, 22 runs (111 atoms): 34 to 142 s each on one H100.", "searches for saddles and their ends with a learned potential, and not DFT, 11 runs (111 atoms): 70 to 199 s each on one shared H100.", "a search for paths on the learned potential PET-MAD-S 1.6, 4 runs (111 atoms): 1,314 to 2,996 s each on 4 vCPUs (AMD EPYC, Intel Xeon).", "searches for lower electronic states, and single points in r²SCAN, PBEsol and RPBE, in our DFT code, 8 runs (110 to 111 atoms): 31 to 104 s each on one H100.", "r²SCAN relaxation of an element's crystal in our DFT code (2 atoms): 13 s on 8 vCPUs (AMD EPYC).", "PBEsol relaxation of an element's crystal in our DFT code (2 atoms): 9 s on 8 vCPUs (AMD EPYC).", "RPBE relaxation of an element's crystal in our DFT code (2 atoms): 10 s on 8 vCPUs (AMD EPYC).", "searches for lower electronic states, and single points in r²SCAN, PBEsol and RPBE, in our DFT code, 3 runs (110 atoms): 29 to 40 s each on one H200."]}